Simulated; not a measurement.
{"formula": "CaAl2Si2O7(OH)2·H2O", "space_group": "Cmcm", "property": "the elastic constants, and the bulk, shear and Young's moduli, in a hybrid", "method": {"name": "small strains in a hybrid, starting from the crystal as relaxed in r²SCAN0", "program": "dft", "run_in": "r²SCAN0", "in_general": "The crystal is strained slightly along each independent direction, in the hybrid that relaxed it and its own magnetic order. Each cell's atoms are relaxed on a coarse k-mesh, and r²SCAN's change of stress on a fine one corrects for that, except in a magnetic or correlated insulator, or where a strain nearly closes r²SCAN's gap. The moduli are Hill's means at 0 K. The DFT code relaxes the crystal and each strained cell's atoms, and gives the stresses. Our own scripts combine them and fit the constants."}, "structure": {"cell": {"a": 5.79, "b": 8.776, "c": 13.068}, "sites": [["Ca", "4c", 0, 0.1659, 0.25], ["Al", "8d", 0.25, 0.25, 0], ["H", "8f", 0, 0.035, 0.5643], ["H", "8f", 0, 0.1651, 0.6884], ["Si", "8f", 0, 0.4824, 0.6326], ["O", "4c", 0, 0.4512, 0.25], ["O", "4c", 0, 0.8952, 0.25], ["O", "8f", 0, 0.1424, 0.5516], ["O", "8f", 0, 0.3607, 0.065], ["O", "16h", 0.2288, 0.3815, 0.6152]], "relaxed_in": "r²SCAN0", "starting_structure": "a measured one from the Crystallography Open Database"}, "values": {"bulk_modulus_in_GPa": null, "shear_modulus_in_GPa": null, "Young's_modulus_in_GPa": null}, "notes_on_the_results": {"notes": ["There are no elastic constants in r²SCAN0. The strained cells are first relaxed in r²SCAN, from r²SCAN0's structure. There a strain of about 1% moves atoms by up to 0.28 Å, too far for the stresses to be taken as linear in it. So in that functional, and at that lattice, the crystal is very soft along that motion, or unstable. Atoms of the site O2 move furthest, one of them roughly along a, under the strain ε₃ = −1%, ε₆ = +1.5% (x along a and y in the plane of a and b)."]}, "run_times": {"this_calculation": ["r²SCAN relaxation in a fixed cell for the elastic constants, 7 runs (38 atoms, 64 k-points): from 13 s (6 steps) to 1.9 min (7 steps) on 16 vCPUs, summing to 4.4 min."]}}